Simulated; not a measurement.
{"formula": "TlMnHfS3", "space_group": "Cmcm", "property": "magnetic ground state among collinear orders", "method": {"name": "r²SCAN", "program": "dft", "known_error": "On metals of V to Ni other than oxides and halides in our tests, it told rightly whether a magnet has a net moment or is an antiferromagnet in 82 of 96, made strong magnets' net moments 14% too large on average, and gave moments to 13 of 22 that have no magnetic order. Its competing phases and elements may have used any of our builds. Put on one zero, their energies agreed within 0.13 meV per atom in nine of ten, but about one magnetic run in fifty ended in another state."}, "notes": ["The moments are spins alone, and a site's is that within a sphere whose radius is about 0.4 of its atom's shortest bond.", "A label such as S1 counts that element's sites, in the structure's order.", "The values with spin–orbit coupling rest on a further run, with no atom moved and the spins started along c. All the others leave it out.", "Plain r²SCAN's moments in the antiferromagnetic metals that we tested were about right where the measured ones are large, but 1 to 2 μB too high where those are about 2 μB or less. Plain r²SCAN also gives moments, small or large, to many metals that have no magnetic order.", "Without a U, r²SCAN can turn an insulating sulfide or selenide with moments into a metal, as r²SCAN did GaV₄S₈ in our tests, though most such metals had no gap in HSE06 either."], "caution": "Some of these results are doubtful; see the notes after them.", "values": {"magnetic_order": "antiferromagnetic", "kind_of_order_is_decided_in_this_method": false, "net_moment_μB_per_formula_unit": 0.0, "site_moments_μB": {"Mn": [3.69, -3.69], "Hf": [0.18, -0.18], "S1": [0.07, -0.07], "S2": [0.03, -0.03]}, "with_spin_orbit": {"sizes_of_spin_moments_μB": {"Mn": 3.7, "Hf": 0.18}}, "without_it_on_the_same_k_points": {"sizes_of_spin_moments_μB": {"Mn": 3.69, "Hf": 0.18}}, "list_of_orders": [{"order": "parallel spins", "energy_meV_per_magnetic_atom": 0}, {"order": "the ground state's order (spins opposed in none of the Mn–Mn pairs at 3.74 Å, none at 5.15 Å and all at 7.38 Å)", "energy_meV_per_magnetic_atom": 0.0}, {"order": "spins opposed in all of the Mn–Mn pairs at 3.74 Å, all at 5.15 Å and half at 7.38 Å", "energy_meV_per_magnetic_atom": 32}, {"order": "spins opposed in all of the Mn–Mn pairs at 3.74 Å, half at 5.15 Å and half at 7.38 Å", "energy_meV_per_magnetic_atom": 91}]}, "structure": {"cell": {"a": 3.738, "b": 14.245, "c": 9.927}, "sites": [["Tl", "4c", 0, 0.2619, 0.25], ["Mn", "4c", 0, 0.5508, 0.25], ["Hf", "4a", 0, 0, 0], ["S", "4c", 0, 0.9467, 0.25], ["S", "8f", 0, 0.3771, 0.5392]], "relaxed_in": "r²SCAN", "starting_structure": "a calculated one from the Open Quantum Materials Database"}, "ground_state": {"method": "r²SCAN", "program": "dft", "energy_above_hull_meV_per_atom": 70}, "notes_on_the_results": {"notes": ["By their coarse meshes of k-points, the list's energies can be several meV off.", "The magnetic order is undecided, since the lowest states are too close to rank with confidence. One of them has a net moment of 4.0 μB per formula unit, and the values are for another. Spins are parallel out to 6.38 Å, and opposed in all of the Mn–Mn pairs at 7.36 Å and in none at 7.48 Å. The spins form alternating (012) layers, 2.3 Å apart. The pairs that S bridges at over 140° are Hf–S–Hf at 4.96 Å (146°), all parallel.", "This is the lowest state found from 11 collinear starts. The list's distances and energies, per Mn, are from rougher runs with fewer k-points, on the structure relaxed from parallel spins. With the two compared states relaxed and with the full k-points, this state lies 3.3 meV per Mn below parallel spins. The list leaves out further states, from +94 up."]}}